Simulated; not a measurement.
{"material": "amorphous SiO₂/largely crystalline HfO₂ with an oxide layer of 75% Ge and 25% Ti", "family": "dipole layers between amorphous silica and largely crystalline hafnia", "design": {"dopant": "Ge", "codopant": "Ti", "share": 25}, "added_cations_1e14_per_cm2": {"Ge": 5.44, "Ti": 1.81}, "method": "Learned potentials made this structure. NEP89 quenched the two films, and PET-MAD relaxed them, and then, with every mass set to 25 u, melted the middle of the stack at 5000 K, held it at 3200 K for 4.5 ps, cooled it to 1400 K in 9 ps and then to 100 K, and relaxed it. r²SCAN at 500 eV (PAW, Γ point, dipole correction) then relaxed it for up to 12 steps, towards 0.12 eV/Å. Atoms tagged 0 stayed where the potentials put them, and those tagged 2 moved as one body. The undoped stacks' and crystalline oxides' values were calculated beforehand in the DFT code, with the same PAW files. A threshold shift is the vacuum step of a blank, which is the same stack with a layer of HfO₂, less this stack's.", "check_against_measurements": "This method missed its check: for six elements, differences between mean shifts were 0.32 V off, where 0.25 was allowed and predicting no change gives 0.44. That supports a large change's direction, and not its size. The other quantities are unchecked. No measured shift was compared for Ge. Measured with Ti alone, in other stacks: about +0.25 V for 1 nm of its oxide (Maeng et al., Applied Physics Letters 96, 082905, 2010).", "limits": "There is no silicon channel, gate metal or fixed charge, and the layer was put at the interface by hand. The potentials have no explicit long-range electrostatics. PET-MAD's energies favour large dipoles more than r²SCAN's do, so it probably exaggerates differences between layers. The slab's free faces can set its gap. The melt's height is fixed by an assumed volume for each oxide, which the added thickness mostly repeats.", "note": "This is one small glass. Its step scatters from glass to glass by 0.6 to 1.2 V, depending on the layer, so only the mean of many is a prediction. A state's shares are as the DFT code divides it among the atoms, and another division would give other shares.", "zero_of_the_shifts": "The blank only adds HfO₂ to HfO₂, which should shift nothing, yet its vacuum step lies 0.26 ± 0.05 V from that of the stack with no layer, for an unknown cause. So the zero of these shifts is unsure by about that much, and those from the blank were mostly more negative than the measured ones. This layer's mean shift is negative from the blank and positive from the stack with no layer, so the calculation doesn't show which way it moves a threshold.", "threshold_shift_of_all_cells_V": {"mean": -0.03, "standard_error": 0.064, "cells": 124, "mean_from_the_stack_with_no_layer": 0.237}, "r2SCAN": {"vacuum_step_hafnia_less_silica_eV": -3.52, "slab_gap_eV": 0.347, "highest_filled_state_shares": {"O": 0.95, "Si": 0.05, "Hf": 0.0, "Ti": 0.0, "Ge": 0.0}, "lowest_empty_state_shares": {"O": 0.24, "Si": 0.0, "Hf": 0.06, "Ti": 0.68, "Ge": 0.02}, "threshold_shift_V": 2.058, "largest_force_left_eV_per_angstrom": 0.081, "dopants": {"Ge": {"effective_coordination_number": 4.08, "oxygen_bond_angstrom": 1.767, "share_of_its_oxygens_on_Si": 0.29, "share_of_its_oxygens_on_Hf": 0.71}, "Ti": {"effective_coordination_number": 4.13, "oxygen_bond_angstrom": 1.851, "share_of_its_oxygens_on_Si": 0.44, "share_of_its_oxygens_on_Hf": 0.67}}, "Si_O_Si_bridges": 42, "oxygens_on_one_Si": 12, "O_O_bonds": 0}, "structure_from_the_learned_potentials": {"cell_angstrom": [10.5, 10.5, 29.0], "elements": "O Si O O O O O O O O O O O Si Si Si O O Si Si O O O O Si Si O Si Si O Si O Si O O O O Si O Si Si O O O Si O O O O O Si O O O O O O O Si O Si O Si O O Si Si Si Si O O O Hf O O Hf Hf O O O O O O O O O O O O Hf O O O Hf O Hf O O O O O O Hf O Hf O O Hf Hf Hf O O Hf O O O Hf Hf O O O O Hf O Hf Hf O Hf O Hf O Hf O O Hf Hf O O O Hf O O O Hf O O O O O O Ti Ge O Ge Ge Ge O O O O O O Ge Ti O Ge O O", "tags": "011001110001000011001101111100011001001110000010100101100001111000110011111211222221112122211112112122211122112122221122112121221122211222111212111111111111111111111111", "positions_angstrom": [[9.02, 7.674, 6.059], [9.213, 7.819, 12.067], [3.213, 7.277, 10.665], [6.569, 7.898, 8.669], [5.704, 0.952, 7.711], [3.826, 9.287, 12.256], [10.094, 6.568, 12.563], [2.832, 1.824, 9.359], [7.184, 9.766, 6.121], [5.627, 4.313, 5.493], [6.888, 3.154, 7.378], [1.044, 5.695, 14.938], [9.786, 10.264, 6.019], [10.114, 6.482, 6.397], [3.222, 9.884, 6.339], [6.782, 3.162, 5.75], [0.155, 4.246, 12.755], [0.138, 7.82, 16.504], [4.653, 4.762, 6.759], [9.652, 3.538, 6.034], [5.859, 6.062, 10.464], [1.092, 5.844, 10.612], [3.261, 10.345, 7.891], [5.543, 2.694, 9.753], [5.724, 5.555, 11.986], [2.424, 6.179, 9.737], [1.62, 10.087, 10.23], [10.354, 5.506, 13.738], [9.175, 4.836, 8.656], [6.327, 1.685, 5.259], [5.993, 0.391, 6.187], [7.299, 10.181, 10.152], [3.484, 0.332, 12.684], [0.166, 2.249, 5.892], [3.303, 5.57, 6.334], [4.859, 3.845, 17.752], [5.41, 5.811, 7.725], [2.508, 6.942, 6.751], [4.328, 1.442, 11.83], [5.455, 2.533, 11.346], [7.769, 8.805, 9.395], [2.224, 7.022, 8.344], [3.272, 8.268, 6.259], [9.987, 6.098, 7.989], [8.67, 9.215, 6.55], [1.891, 0.118, 5.718], [8.489, 7.893, 10.609], [4.352, 3.371, 7.595], [6.957, 2.0, 11.652], [10.084, 5.055, 5.587], [0.534, 0.724, 6.421], [9.549, 4.388, 10.188], [1.067, 7.062, 6.04], [1.358, 3.217, 10.749], [5.189, 4.007, 11.996], [8.748, 9.251, 8.171], [8.274, 3.358, 5.178], [9.363, 3.619, 7.617], [5.638, 2.512, 8.184], [3.202, 4.732, 9.656], [7.738, 0.6, 11.441], [4.792, 6.718, 12.679], [0.383, 4.446, 11.092], [4.597, 10.316, 5.619], [0.81, 0.624, 8.051], [6.348, 6.304, 8.925], [2.234, 3.36, 9.325], [3.574, 7.681, 12.164], [2.168, 0.381, 8.941], [7.698, 5.417, 8.92], [7.239, 10.275, 12.754], [1.408, 3.817, 8.075], [0.121, 5.977, 17.326], [9.535, 4.178, 17.932], [7.309, 9.117, 20.212], [2.014, 0.855, 23.389], [2.147, 10.132, 19.746], [9.566, 0.085, 14.272], [3.763, 7.254, 23.821], [3.763, 10.06, 23.762], [7.262, 10.062, 23.77], [7.265, 2.004, 23.82], [3.764, 4.811, 23.767], [6.725, 0.963, 18.581], [7.22, 3.833, 20.061], [2.121, 6.274, 17.915], [9.004, 4.858, 21.813], [8.798, 6.562, 17.912], [9.013, 7.579, 22.006], [9.013, 0.857, 23.392], [5.512, 10.106, 21.808], [9.346, 1.048, 19.463], [7.144, 0.203, 15.885], [5.588, 10.178, 19.636], [0.271, 9.164, 20.113], [2.014, 6.105, 23.394], [5.351, 6.344, 17.772], [1.783, 3.666, 18.171], [9.003, 10.106, 21.808], [8.482, 9.403, 17.964], [7.262, 4.813, 23.775], [5.513, 4.857, 21.813], [5.515, 0.856, 23.393], [3.807, 5.335, 15.312], [5.5, 4.938, 19.553], [3.78, 8.833, 20.12], [3.764, 2.002, 23.82], [0.264, 3.442, 22.294], [10.477, 2.51, 18.601], [1.99, 5.055, 19.687], [2.011, 4.853, 21.811], [0.201, 6.018, 19.463], [3.766, 8.691, 22.291], [2.014, 2.327, 22.002], [5.514, 7.578, 22.008], [2.011, 10.102, 21.806], [3.782, 7.489, 18.388], [7.054, 7.536, 17.766], [0.262, 10.061, 23.759], [0.265, 7.254, 23.82], [10.322, 8.999, 12.106], [9.489, 1.466, 16.876], [0.264, 8.69, 22.29], [8.187, 7.852, 13.357], [7.264, 3.447, 22.297], [0.293, 1.179, 15.286], [7.265, 7.255, 23.822], [3.764, 3.442, 22.293], [2.311, 9.001, 18.089], [8.751, 5.187, 19.641], [0.266, 2.002, 23.819], [9.012, 6.108, 23.397], [5.516, 2.329, 22.008], [3.822, 1.28, 16.916], [7.885, 9.594, 14.41], [5.515, 6.106, 23.398], [9.014, 2.33, 22.006], [0.263, 4.812, 23.765], [3.898, 0.862, 19.715], [3.389, 2.381, 18.46], [3.762, 3.639, 20.118], [2.014, 7.576, 22.004], [6.672, 5.078, 15.738], [7.263, 8.696, 22.294], [2.419, 7.243, 13.257], [2.977, 7.828, 15.913], [5.461, 8.847, 18.145], [1.422, 10.281, 15.842], [3.959, 0.475, 14.231], [9.123, 5.52, 14.82], [9.069, 9.853, 19.824], [5.106, 4.396, 16.038], [0.232, 3.576, 20.248], [7.487, 6.211, 14.565], [1.578, 8.734, 16.522], [2.658, 6.476, 14.794], [4.885, 2.966, 15.045], [7.047, 6.34, 19.605], [9.351, 0.889, 11.358], [7.015, 5.555, 12.99], [7.243, 7.681, 15.647], [1.845, 0.591, 12.719], [7.929, 0.514, 17.38], [0.484, 0.051, 11.567], [3.78, 6.155, 19.877], [3.589, 1.806, 15.284], [1.566, 1.216, 18.693], [1.901, 2.362, 15.125]]}, "structure_after_r2SCAN": {"cell_angstrom": [10.5, 10.5, 29.0], "elements": "O Si O O O O O O O O O O O Si Si Si O O Si Si O O O O Si Si O Si Si O Si O Si O O O O Si O Si Si O O O Si O O O O O Si O O O O O O O Si O Si O Si O O Si Si Si Si O O O Hf O O Hf Hf O O O O O O O O O O O O Hf O O O Hf O Hf O O O O O O Hf O Hf O O Hf Hf Hf O O Hf O O O Hf Hf O O O O Hf O Hf Hf O Hf O Hf O Hf O O Hf Hf O O O Hf O O O Hf O O O O O O Ti Ge O Ge Ge Ge O O O O O O Ge Ti O Ge O O", "tags": "011001110001000011001101111100011001001110000010100101100001111000110011111211222221112122211112112122211122112122221122112121221122211222111212111111111111111111111111", "positions_angstrom": [[9.02, 7.674, 6.059], [9.281, 7.829, 11.933], [3.281, 7.301, 10.542], [6.569, 7.898, 8.669], [5.704, 0.952, 7.711], [3.779, 9.424, 12.096], [10.087, 6.517, 12.378], [2.838, 1.83, 9.33], [7.184, 9.766, 6.121], [5.627, 4.313, 5.493], [6.888, 3.154, 7.378], [1.185, 5.823, 14.772], [9.786, 10.264, 6.019], [10.114, 6.482, 6.397], [3.222, 9.884, 6.339], [6.782, 3.162, 5.75], [0.188, 4.23, 12.78], [0.226, 8.19, 15.881], [4.653, 4.762, 6.759], [9.652, 3.538, 6.034], [5.862, 6.131, 10.453], [1.18, 5.819, 10.644], [3.261, 10.345, 7.891], [5.584, 2.763, 9.743], [5.764, 5.681, 11.978], [2.475, 6.128, 9.695], [1.64, 10.173, 10.296], [10.445, 5.593, 13.63], [9.175, 4.836, 8.656], [6.327, 1.685, 5.259], [5.993, 0.391, 6.187], [7.212, 10.21, 10.063], [3.509, 0.455, 12.596], [0.166, 2.249, 5.892], [3.303, 5.57, 6.334], [4.97, 4.197, 17.385], [5.41, 5.811, 7.725], [2.508, 6.942, 6.751], [4.295, 1.614, 11.779], [5.49, 2.648, 11.329], [7.734, 8.831, 9.349], [2.224, 7.022, 8.344], [3.272, 8.268, 6.259], [9.987, 6.098, 7.989], [8.67, 9.215, 6.55], [1.891, 0.118, 5.718], [8.473, 7.94, 10.552], [4.352, 3.371, 7.595], [6.956, 2.016, 11.644], [10.084, 5.055, 5.587], [0.534, 0.724, 6.421], [9.566, 4.4, 10.202], [1.067, 7.062, 6.04], [1.404, 3.18, 10.811], [5.285, 4.115, 12.011], [8.748, 9.251, 8.171], [8.274, 3.358, 5.178], [9.363, 3.619, 7.617], [5.638, 2.512, 8.184], [3.293, 4.704, 9.73], [7.711, 0.624, 11.318], [4.821, 6.884, 12.622], [0.429, 4.427, 11.056], [4.597, 10.316, 5.619], [0.81, 0.624, 8.051], [6.348, 6.304, 8.925], [2.263, 3.378, 9.342], [3.601, 7.799, 12.005], [2.168, 0.381, 8.941], [7.698, 5.417, 8.92], [7.338, 10.247, 12.629], [1.364, 3.957, 8.228], [0.141, 6.372, 16.818], [9.632, 4.587, 17.43], [7.376, 9.435, 19.612], [2.072, 1.247, 22.881], [2.23, 10.51, 19.249], [9.828, 0.294, 13.849], [3.821, 7.646, 23.313], [3.821, 10.453, 23.254], [7.32, 10.455, 23.262], [7.323, 2.396, 23.312], [3.822, 5.204, 23.259], [6.931, 1.351, 18.121], [7.29, 4.202, 19.586], [2.156, 6.647, 17.428], [9.061, 5.25, 21.305], [8.902, 7.009, 17.564], [9.07, 7.972, 21.498], [9.07, 1.25, 22.884], [5.57, 10.498, 21.3], [9.479, 1.484, 18.924], [7.338, 0.648, 15.435], [5.664, 10.651, 19.087], [0.331, 9.574, 19.627], [2.072, 6.498, 22.886], [5.499, 6.778, 17.479], [1.899, 4.055, 17.689], [9.06, 10.499, 21.3], [8.69, 9.864, 17.46], [7.319, 5.206, 23.267], [5.57, 5.25, 21.305], [5.572, 1.249, 22.885], [3.97, 5.5, 15.009], [5.59, 5.357, 19.108], [3.841, 9.22, 19.633], [3.821, 2.394, 23.312], [0.322, 3.835, 21.786], [10.625, 2.919, 18.01], [2.048, 5.461, 19.181], [2.069, 5.246, 21.303], [0.283, 6.415, 19.038], [3.823, 9.084, 21.783], [2.072, 2.719, 21.494], [5.572, 7.971, 21.5], [2.069, 10.495, 21.298], [3.854, 7.877, 17.913], [7.171, 8.025, 17.623], [0.319, 10.454, 23.251], [0.322, 7.646, 23.312], [10.424, 8.967, 11.967], [9.732, 1.892, 16.308], [0.322, 9.083, 21.782], [8.359, 7.949, 13.289], [7.321, 3.84, 21.789], [0.684, 1.524, 14.578], [7.323, 7.648, 23.314], [3.822, 3.835, 21.785], [2.309, 9.322, 17.646], [8.874, 5.535, 19.169], [0.323, 2.395, 23.311], [9.07, 6.5, 22.889], [5.574, 2.722, 21.5], [4.168, 1.524, 16.706], [8.164, 9.786, 14.264], [5.572, 6.499, 22.89], [9.072, 2.723, 21.498], [0.32, 5.204, 23.257], [3.965, 1.262, 19.35], [3.478, 2.762, 18.061], [3.828, 4.028, 19.665], [2.071, 7.969, 21.496], [6.859, 5.368, 15.602], [7.321, 9.088, 21.786], [2.404, 7.376, 13.059], [3.129, 8.106, 15.556], [5.482, 9.304, 17.658], [1.606, 10.673, 15.508], [4.116, 0.53, 14.102], [9.292, 5.818, 14.782], [9.172, 10.295, 19.298], [5.324, 4.606, 15.677], [0.256, 3.946, 19.729], [7.636, 6.531, 14.442], [1.685, 9.065, 16.028], [2.792, 6.638, 14.574], [5.245, 3.128, 14.75], [7.174, 6.716, 19.293], [9.332, 0.882, 11.156], [7.074, 5.752, 12.946], [7.363, 8.023, 15.488], [1.844, 0.778, 12.775], [8.175, 1.014, 16.888], [0.43, 0.11, 11.566], [3.814, 6.545, 19.408], [3.952, 1.973, 15.05], [1.693, 1.611, 18.234], [2.325, 2.66, 14.883]]}, "run_times": ["melt and quench of 2 cells with the learned potential PET-MAD, 64 runs (168 atoms): 2,478 to 6,967 s each on 4 vCPUs (AMD EPYC, Intel Xeon).", "r²SCAN relaxation, 127 runs (168 atoms): 91 to 1,007 s each on 16 vCPUs (AMD EPYC, Intel Xeon).", "HSE06 single point, 4 runs (168 atoms): 656 to 1,028 s each on 16 vCPUs (AMD EPYC, Intel Xeon)."]}